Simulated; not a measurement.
{"formula": "Cs2Li2BaBr6", "space_group": "C2/m", "property": "effective masses", "method": {"name": "r²SCAN+rVV10 without spin–orbit coupling or phonons, as the bare bands' conductivity masses, averaged over each edge's carriers at 300 K", "program": "The DFT code and BoltzTraP2 26.3.1", "known_error": "We have no test on bands as narrow as its holes', whose masses depend strongly on the functional, and whose real carriers often hop as small polarons, while in our tests the electrons' masses of 12 semiconductors were 8% off HSE06's."}, "notes": ["A carrier's mass is the harmonic mean over directions.", "The distance to the next band is the least at one k-point, among the states within 0.1 eV of the edge.", "Values are capped at 50 mₑ. A heavier mass is only rough, and the interpolation's noise can make it far too light.", "Coordinates of k are in the reciprocal axes of the conventional cell.", "The remaining notes are on the crystal's structure and ground state.", "The gap of a halide in r²SCAN+rVV10 is typically 25 to 35% too narrow, by our tests."], "values": {"electron_mass_mₑ": 0.43, "electron_masses_by_direction_mₑ": {"at 3° from the normal to the ab plane": 0.39, "across that direction": 0.45}, "electron_density_of_states_mass_mₑ": 0.42, "effective_density_of_conduction_states_at_300_K_per_cm3": 6.8e+18, "conduction_bottom_at": "Γ", "distance_to_the_next_conduction_band_eV": 0.67, "hole_mass_mₑ": 3.1, "hole_masses_by_direction_mₑ": {"along b": 1.3, "at 12° from c": 6.1, "at 12° from the normal to the bc plane": "over 50"}, "hole_density_of_states_mass_mₑ": 6.0, "effective_density_of_valence_states_at_300_K_per_cm3": 3.7e+20, "valence_top_at": "zone-boundary point k = (1, 0, 0)", "distance_to_the_next_valence_band_eV": 0.06}, "structure": {"cell": {"a": 13.78, "b": 7.979, "c": 8.596, "beta": 116.14}, "sites": [["Cs", "4i", 0.2148, 0, 0.686], ["Li", "4i", 0.4452, 0, 0.2713], ["Ba", "2a", 0, 0, 0], ["Br", "4i", 0.2529, 0, 0.1317], ["Br", "8j", 0.0531, 0.253, 0.3136]], "relaxed_in": "r²SCAN+rVV10", "starting_structure": "a calculated one from the Alexandria database"}, "ground_state": {"method": "r²SCAN+rVV10", "program": "dft", "energy_above_hull_meV_per_atom": 88, "magnetic_order": "none"}, "notes_on_the_results": {"notes": ["Holes, whose edge lies at the zone-boundary point k = (1, 0, 0): 1.26 mₑ along b, 6.14 at 12° from c and 66 at 12° from the normal to the bc plane, with a harmonic mean of 3.09. Their density-of-states mass, with all bands and valleys, is 6.00 mₑ. At the edge's own wavevector, the next band lies 0.20 eV lower. Among the states within 0.1 eV of the edge, that vertical distance falls to about 0.06 eV."]}, "run_times": {"this_property": ["r²SCAN+rVV10 single point with band energies, 6 runs (11 atoms, 24 k-points): from 8 s (bands at 37 k-points) to 27 s (bands at 320 k-points) on 16 vCPUs (Intel Xeon), summing to 2.2 min.", "BoltzTraP2, band interpolation and Boltzmann transport (11 atoms, 8 bands, 547 irreducible k-points): 24 s on 4 vCPUs (AMD EPYC).", "Together these used 38 vCPU-minutes."]}}